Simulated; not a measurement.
{"formula": "La3Cu4Au2", "space_group": "C2/m", "property": "electric field gradients and quadrupole couplings", "method": {"name": "r²SCAN", "program": "dft", "known_error": "These runs use's own PAW data, which differ from the ground state's."}, "notes": ["The gradients are for atoms at rest. Vzz is the tensor's principal value of largest size. A coupling is the size of eQVzz/h, for the isotope's tabulated quadrupole moment Q (Stone, IAEA, INDC(NDS)-0833, 2021). A site's number counts its element's sites in the structure's order.", "Spin–orbit coupling is left out, which can move the gradients at and beside Au. In our tests it moved some heavy elements' by next to nothing, and Bi's in Bi₂Se₃ by over half."], "values": {"sites": {"La1": {"Vzz_1e21_V_per_m2": 1.3, "asymmetry": 0.8, "isotope": "139La", "quadrupole_coupling_size_MHz": 6.47, "highest_NQR_line_MHz": 1.29}, "La2": {"Vzz_1e21_V_per_m2": -0.83, "asymmetry": 0.16, "isotope": "139La", "quadrupole_coupling_size_MHz": 4.12, "highest_NQR_line_MHz": 0.881}, "Cu1": {"Vzz_1e21_V_per_m2": 6.51, "asymmetry": 0.26, "isotope": "63Cu", "quadrupole_coupling_size_MHz": 34.7, "highest_NQR_line_MHz": 17.5}, "Cu2": {"Vzz_1e21_V_per_m2": 6.36, "asymmetry": 0.19, "isotope": "63Cu", "quadrupole_coupling_size_MHz": 33.8, "highest_NQR_line_MHz": 17.0}, "Au": {"Vzz_1e21_V_per_m2": 29.8, "asymmetry": 0.14, "Vzz_axis": "at 89° to its shortest bond (to Cu)", "isotope": "197Au", "quadrupole_coupling_size_MHz": 394, "highest_NQR_line_MHz": 198}}}, "structure": {"cell": {"a": 10.956, "b": 4.413, "c": 8.617, "beta": 108.48}, "sites": [["La", "2a", 0, 0, 0], ["La", "4i", 0.3356, 0, 0.3303], ["Cu", "4i", 0.0532, 0, 0.3965], ["Cu", "4i", 0.2723, 0, 0.9509], ["Au", "4i", 0.3853, 0, 0.7228]], "relaxed_in": "r²SCAN", "starting_structure": "a calculated one from the Alexandria database"}, "ground_state": {"method": "r²SCAN", "program": "dft", "energy_above_hull_meV_per_atom": 17, "magnetic_order": "none"}, "notes_on_the_results": {"notes": ["By Löwdin's projections in the DFT code, Au's d orbitals hold 9.62 electrons, and dxy + dx²−y² − (dxz + dyz)/2 − dz² is −0.01, with z along the axis of Vzz. These counts move charge from anions to cations, so they compare only between sites with like neighbours, and to about 0.03 electron. A positive imbalance makes Vzz more positive, but uneven p orbitals, which aren't counted, often outweigh it.", "The gradient at Au is less sure than the known error says. Those of linear gold(I) were 11 to 38% too small, and those of square-planar gold(III) up to 1.9 mm/s off, most of all where the measured one is near zero.", "At La1, La2, Cu1 and Cu2, a coarser mesh of k-points may change the gradient by up to a quarter, or by 0.04 × 10²¹ V/m² where it is small."]}, "run_times": {"this_property": ["r²SCAN single point with electric field gradients (9 atoms, 2,304 k-points): 72 s on 16 vCPUs (Intel Xeon).", "r²SCAN single point with electric field gradients on a coarser k-mesh as a check (9 atoms, 972 k-points): 3.6 min on 4 vCPUs (Intel Xeon).", "r²SCAN single point (9 atoms, 480 k-points): 20 s on 16 vCPUs (AMD EPYC).", "Together these used 39 vCPU-minutes."]}}